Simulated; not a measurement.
{"formula": "YAuO3", "space_group": "P2_1/m", "property": "electric field gradients and quadrupole couplings", "method": {"name": "r²SCAN", "program": "dft", "known_error": "These runs use's own PAW data, which differ from the ground state's."}, "notes": ["The gradients are for atoms at rest. Vzz is the tensor's principal value of largest size. A coupling is the size of eQVzz/h, for the isotope's tabulated quadrupole moment Q (Stone, IAEA, INDC(NDS)-0833, 2021). A site's number counts its element's sites in the structure's order.", "Spin–orbit coupling is left out, which can move the gradients at and beside Au. In our tests it moved some heavy elements' by next to nothing, and Bi's in Bi₂Se₃ by over half.", "The remaining notes are on the crystal's structure and ground state.", "In our tests on compounds of Rh, Ir, Pd, Pt or Au with oxygen or a halogen, the gap in r²SCAN was typically 30 to 50% narrower than HSE06's, which may itself be too wide."], "structure": {"cell": {"a": 3.423, "b": 6.778, "c": 5.52, "beta": 91.15}, "sites": [["Y", "2e", 0.2651, 0.25, 0.506], ["Au", "2a", 0, 0, 0], ["O", "2e", 0.8178, 0.25, 0.1636], ["O", "4f", 0.2441, 0.556, 0.3236]], "relaxed_in": "r²SCAN", "starting_structure": "a calculated one from the Alexandria database"}, "values": {"sites": {"Y": {"Vzz_1e21_V_per_m2": 12.6, "asymmetry": 0.69}, "Au": {"Vzz_1e21_V_per_m2": -17.5, "asymmetry": 0.74, "Vzz_axis": "towards a neighbouring O", "isotope": "197Au", "quadrupole_coupling_size_MHz": 232, "highest_NQR_line_MHz": 126}, "O1": {"Vzz_1e21_V_per_m2": -14.4, "asymmetry": 0.53, "isotope": "17O", "quadrupole_coupling_size_MHz": 8.92, "highest_NQR_line_MHz": 2.55}, "O2": {"Vzz_1e21_V_per_m2": 13.2, "asymmetry": 0.25, "isotope": "17O", "quadrupole_coupling_size_MHz": 8.17, "highest_NQR_line_MHz": 2.42}}}, "ground_state": {"method": "r²SCAN", "program": "dft", "energy_above_hull_meV_per_atom": 6, "magnetic_order": "none"}, "notes_on_the_results": {"notes": ["By Löwdin's projections in the DFT code, Au's d orbitals hold 9.01 electrons, and dxy + dx²−y² − (dxz + dyz)/2 − dz² is +0.32, with z along the axis of Vzz. These counts move charge from anions to cations, so they compare only between sites with like neighbours, and to about 0.03 electron. A positive imbalance makes Vzz more positive, but uneven p orbitals, which aren't counted, often outweigh it.", "The gradient at Au is less sure than the known error says. Those of linear gold(I) were 11 to 38% too small, and those of square-planar gold(III) up to 1.9 mm/s off, most of all where the measured one is near zero.", "The remaining notes are on the crystal's structure and ground state.", "The crystal lies 6 meV per atom above another structure of this formula, one built by analogy with a form of LaAuO₃, in space group Pbcm."]}, "run_times": {"this_property": ["r²SCAN single point with electric field gradients (10 atoms, 280 k-points): 16 s on 4 vCPUs (Intel Xeon).", "r²SCAN single point (10 atoms, 280 k-points): 18 s on 4 vCPUs (AMD EPYC).", "Together these used 2.3 vCPU-minutes."]}}